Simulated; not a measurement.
{"formula": "Zn2In2S5", "space_group": "P6_3mc", "property": "orbital make-up of the electronic states", "method": {"name": "r²SCAN+rVV10, with Löwdin's projections of the states", "program": "our DFT code", "known_error": "In our tests on 61 crystals, our DFT code and VASP agreed within 0.05 eV on a centre and 1 point on a share nine times in ten, but another choice of orbitals often changes a share by 10 to 60% of itself, and typically moves a centre by 0.1 eV, or by 0.3 for an early metal's d and 0.7 for a metal's p."}, "notes": ["Our DFT code projects the states on free atoms' orbitals, made orthogonal by Löwdin's method, and our own script averages over energy, so counts and shares are approximate.", "A shell's centre is the mean energy of the middle 80% of its filled states, over all its element's atoms, and its marks are the means around their 10% and 90% points. Its count includes its share of the bonds, so a formally empty shell has one too.", "In our tests against measurement (in arXiv:1505.05245 and arXiv:2007.11150), r²SCAN put the d states of Zn and Cd 1.6 to 3.2 eV too high.", "Energies are from the valence-band top, and states are counted down to −17 eV. A shell may have gaps between its marks, so its centre is a mean and needn't be a level. Weight in a distant band can pull a mark far out, and the centre too.", "The shares of the highest filled and the lowest empty state are means over any states that are degenerate with them. Those within 0.3 eV can differ, since a flatter band nearby can outweigh that state.", "The rest of the states lies in shells that aren't named, such as most elements' outer s, or in no orbital, as between the atoms. Most metals' empty p shells aren't projected on, so their neighbours' counts and shares take in part of that weight.", "These states are calculated without spin–orbit coupling, which would split In 5p."], "caution": "The crystal's structure or ground state is in some doubt; see the notes after the results.", "values": {"filled_shells": {"Zn 3d": {"electrons_per_atom": 10.0, "centre_eV": -6.84, "lower_mark_eV": -8.1, "upper_mark_eV": -5.4}, "In 5s": {"electrons_per_atom": 0.9, "centre_eV": -7.45, "lower_mark_eV": -14.3, "upper_mark_eV": -4.4}, "In 5p": {"electrons_per_atom": 1.5, "centre_eV": null, "lower_mark_eV": null, "upper_mark_eV": -2.6}, "S 3p": {"electrons_per_atom": 4.9, "centre_eV": -3.48, "lower_mark_eV": -6.6, "upper_mark_eV": -1.0}}, "shares_within_0.3_eV_of_the_valence_band_top_percent": {"S 3p": 87, "Zn 3d": 9, "the rest": 4}, "shares_within_0.3_eV_of_the_conduction_band_bottom_percent": {"S 3p": 36, "In 5s": 35, "In 5p": 2, "the rest": 27}, "shares_of_the_highest_filled_state_percent": {"S 3p": 88, "Zn 3d": 9, "the rest": 3}, "shares_of_the_lowest_empty_state_percent": {"In 5s": 38, "S 3p": 27, "the rest": 35}}, "structure": {"cell": {"a": 3.864, "c": 30.315}, "sites": [["Zn", "2b", "1/3", "2/3", 0], ["Zn", "2b", "1/3", "2/3", 0.2538], ["In", "2a", 0, 0, 0.3763], ["In", "2b", "1/3", "2/3", 0.6433], ["S", "2b", "1/3", "2/3", 0.1096], ["S", "2b", "1/3", "2/3", 0.3273], ["S", "2b", "1/3", "2/3", 0.5207], ["S", "2b", "1/3", "2/3", 0.7255], ["S", "2b", "1/3", "2/3", 0.919]], "relaxed_in": "r²SCAN+rVV10", "starting_structure": "a calculated one from the Materials Project"}, "ground_state": {"method": "r²SCAN+rVV10", "program": "our DFT code", "energy_above_hull_meV_per_atom": 85, "magnetic_order": "none"}, "notes_on_the_results": {"notes": ["Part of In 5p lies far down, among the s bands, which pull its lower mark down to −14.2 eV, and can pull its centre too, which comes out at −7.13 eV, so neither is given as a value.", "The remaining notes are on the crystal's structure and ground state.", "In r²SCAN+rVV10, a gap as narrow as this crystal's is often half the real one, or less."]}, "run_times": {"this_property": ["Our DFT code, r²SCAN+rVV10 single point with density of states (18 atoms, 243 k-points, 867-point k-mesh for the density of states): 38 s on 16 vCPUs (AMD EPYC)."]}}